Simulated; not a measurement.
{"formula": "SrAg2InF8", "space_group": "P-1", "property": "phonon spectrum", "method": {"name": "harmonic phonons by finite displacements in r²SCAN", "program": "Our DFT code for the forces and phonopy 4.13 for the interpolation, with our own scripts for the force constants and sums", "known_error": "In our tests of r²SCAN, 11 of 136 crystals with a measured structure had an imaginary mode, and in 7 crystals whose lowest mode was at 20i to 73i cm⁻¹, VASP's lay within 9 cm⁻¹ of it."}, "notes": ["The force constants are from frozen waves at 8 distinct wavevectors, on a superlattice that is at least 8 Å across.", "The electrons are smeared by 0.15 eV, which weakens any anomaly that comes from the Fermi surface.", "The zone's boundary is listed only where a wave doubles the cell.", "The k-points can move a metal's low modes far: in our tests a denser mesh raised one by half in one metal, and made a large imaginary one real in another.", "The spectrum is that of this magnetic state, and weak moments that the real metal lacks could hide an instability.", "The dispersion's lines are in the reciprocal axes of the conventional cell, and run from Γ up to the wave that doubles the primitive cell. A point with * is interpolated, which is least sure for the lowest branches, and can make a real mode imaginary. On a superlattice under 10 Å across, a low mode with * can be off by half or more, as one was in our test of HfVGe.", "A negative frequency is an imaginary one.", "Wavevectors q are in the reciprocal axes of the conventional cell.", "The remaining notes are on the crystal's structure and ground state.", "r²SCAN can choose the wrong magnetic order, or give one to a crystal that really has none."], "caution": "Some of these results are doubtful; see the notes after them.", "values": {"has_imaginary_modes": true, "most_imaginary_frequency_cm-1": -85, "most_imaginary_at": "q = (1/2, 1/2, 0)", "highest_frequency_cm-1": 464, "optical_frequencies_at_gamma_cm-1": [-82, 72, 83, 92, 96, 107, 107, 109, 130, 135, 141, 155, 178, 190, 192, 205, 230, 233, 238, 238, 257, 262, 280, 303, 314, 318, 334, 343, 346, 371, 397, 427, 459], "frequencies_at_zone_boundary_cm-1": {"q = (1/2, 1/2, 0)": [-85, -51, 60, 67, 79, 89, 93, 93, 101, 118, 130, 139, 153, 160, 191, 198, 199, 211, 216, 221, 229, 243, 254, 260, 270, 280, 294, 301, 318, 329, 334, 343, 355, 411, 414, 458], "q = (0, 0, 1/2)": [-79, 43, 44, 46, 57, 77, 92, 98, 104, 112, 127, 132, 139, 144, 165, 180, 180, 212, 213, 218, 228, 232, 238, 241, 260, 267, 306, 315, 318, 331, 347, 348, 367, 400, 436, 460], "q = (0, 1/2, 1/2)": [-71, 59, 62, 70, 72, 73, 88, 92, 101, 118, 126, 131, 144, 166, 169, 178, 198, 210, 212, 214, 235, 241, 258, 261, 281, 282, 291, 291, 315, 326, 343, 346, 361, 395, 429, 456], "q = (1/2, 0, 1/2)": [-62, -54, 38, 74, 79, 84, 90, 91, 99, 112, 124, 129, 148, 157, 162, 165, 186, 194, 204, 229, 231, 240, 240, 261, 262, 278, 287, 305, 320, 337, 344, 347, 351, 406, 442, 463], "q = (1/2, 0, 0)": [-57, -56, 47, 56, 68, 72, 87, 89, 100, 105, 112, 115, 136, 146, 169, 183, 185, 201, 212, 217, 230, 234, 245, 256, 281, 299, 308, 309, 316, 326, 330, 348, 349, 405, 434, 463], "q = (0, 1/2, 0)": [-50, 26, 56, 59, 66, 69, 79, 94, 99, 114, 125, 132, 146, 148, 177, 195, 196, 209, 217, 220, 227, 241, 248, 261, 273, 280, 291, 299, 308, 325, 340, 354, 369, 396, 421, 456], "q = (1/2, 1/2, 1/2)": [-41, 23, 58, 73, 76, 80, 94, 113, 118, 118, 131, 138, 149, 150, 157, 170, 194, 214, 223, 227, 229, 246, 249, 263, 269, 287, 289, 316, 321, 322, 329, 343, 353, 411, 421, 459]}, "dispersion_cm-1": {"(ζ, 0, 0)": {"ζ = 0": [-82, 0, 0, 0, 72, 83, 92, 96, 107, 107, 109, 130, 135, 141, 155, 178, 190, 192, 205, 230, 233, 238, 238, 257, 262, 280, 303, 314, 318, 334, 343, 346, 371, 397, 427, 459], "ζ = 1/4*": [-66, 24, 40, 54, 72, 82, 87, 94, 105, 111, 115, 124, 129, 141, 165, 169, 183, 193, 205, 217, 225, 243, 252, 257, 271, 292, 301, 309, 318, 331, 336, 351, 358, 402, 430, 461], "ζ = 1/2": [-57, -56, 47, 56, 68, 72, 87, 89, 100, 105, 112, 115, 136, 146, 169, 183, 185, 201, 212, 217, 230, 234, 245, 256, 281, 299, 308, 309, 316, 326, 330, 348, 349, 405, 434, 463]}, "(0, ζ, 0)": {"ζ = 0": [-82, 0, 0, 0, 72, 83, 92, 96, 107, 107, 109, 130, 135, 141, 155, 178, 190, 192, 205, 230, 233, 238, 238, 257, 262, 280, 303, 314, 318, 334, 343, 346, 371, 397, 427, 459], "ζ = 1/4*": [-65, 15, 30, 66, 70, 77, 84, 89, 96, 104, 118, 133, 140, 152, 168, 186, 189, 201, 212, 217, 232, 239, 246, 258, 268, 277, 298, 304, 322, 326, 341, 351, 369, 397, 424, 457], "ζ = 1/2": [-50, 26, 56, 59, 66, 69, 79, 94, 99, 114, 125, 132, 146, 148, 177, 195, 196, 209, 217, 220, 227, 241, 248, 261, 273, 280, 291, 299, 308, 325, 340, 354, 369, 396, 421, 456]}, "(0, 0, ζ)": {"ζ = 0": [-82, 0, 0, 0, 72, 83, 92, 96, 107, 107, 109, 130, 135, 141, 155, 178, 190, 192, 205, 230, 233, 238, 238, 257, 262, 280, 303, 314, 318, 334, 343, 346, 371, 397, 427, 459], "ζ = 1/4*": [-80, 21, 26, 50, 66, 76, 87, 97, 104, 111, 123, 126, 131, 147, 167, 175, 186, 200, 207, 224, 231, 234, 239, 249, 265, 272, 304, 314, 318, 333, 346, 347, 369, 399, 431, 459], "ζ = 1/2": [-79, 43, 44, 46, 57, 77, 92, 98, 104, 112, 127, 132, 139, 144, 165, 180, 180, 212, 213, 218, 228, 232, 238, 241, 260, 267, 306, 315, 318, 331, 347, 348, 367, 400, 436, 460]}}, "density_of_states": {"bin_width_cm-1": 25, "percent_of_modes": [1, 2, 7, 9, 8, 7, 5, 6, 7, 8, 6, 6, 7, 7, 3, 1, 3, 2, 3], "percent_imaginary": 3.8}, "mean_frequency_cm-1": null, "zero_point_energy_meV_per_atom": null, "vibrational_entropy_J_per_K_mol_atoms": null, "isochoric_heat_capacity_J_per_K_mol_atoms": null}, "structure": {"cell": {"a": 4.141, "b": 5.489, "c": 7.517, "alpha": 92.87, "beta": 89.76, "gamma": 93.33}, "sites": [["Ag", "2i", 0.488, 0.4968, 0.745], ["Sr", "1a", 0, 0, 0], ["In", "1b", 0, 0, 0.5], ["F", "2i", 0.05, 0.768, 0.2709], ["F", "2i", 0.0448, 0.7641, 0.7097], ["F", "2i", 0.4474, 0.2256, 0.5114], ["F", "2i", 0.5019, 0.2602, 0.0127]], "relaxed_in": "r²SCAN", "starting_structure": "a calculated one from the Alexandria database"}, "ground_state": {"method": "r²SCAN", "program": "our DFT code", "energy_above_hull_meV_per_atom": 52, "magnetic_order": "ferromagnetic", "kind_of_order_is_decided_in_this_method": false}, "notes_on_the_results": {"notes": ["The imaginary modes weren't calculated again with more k-points, although too few can make one where the bands are steep.", "There are imaginary modes at 8 of the 8 wavevectors that were calculated. The lowest calculated mode is 85i cm⁻¹ at q = (1/2, 1/2, 0). It has 95% of its kinetic energy on F. F moves furthest. So in r²SCAN the crystal would distort at 0 K, but that functional can invent such a mode in a magnetic metal. In our test it gave a stable ferromagnet (hcp Co) a mode of about 250i cm⁻¹ in two codes, where PBEsol has a real one at 266 cm⁻¹.", "The sums over the modes don't count as values, since they need every mode to be real. With every imaginary mode, which is 3.8% of all, taken as a real one of the same size, the sums over the zone give a mean frequency of 211 cm⁻¹, a zero-point energy of 39.2 meV per atom, and at 298 K an entropy of 30.5 and a heat capacity of 22.5 J/(K·mol of atoms). The lowest gap in the spectrum runs from 372 to 395 cm⁻¹.", "It's calculated as a metal, without LO–TO splitting, so if the real crystal has a gap, the top of each band of modes may be too low.", "The forces are those of its calculated ferromagnetic order at 0 K.", "The remaining notes are on the crystal's structure and ground state.", "The magnetic order is undecided, since the lowest states are too close to rank with confidence.", "Without a U, the gap in r²SCAN of a compound with moments on an open d shell can be several times too narrow."]}, "run_times": {"this_property": ["Our DFT code, r²SCAN single point, 180 runs (spin-polarised): from 32 s (12 atoms, 384 k-points) to 2.2 min (24 atoms, 192 k-points) on 16 vCPUs (AMD EPYC), summing to 3.8 h.", "phonopy, phonon spectrum and thermal properties from given force constants (12 atoms): 2 s on 4 vCPUs (Intel Xeon).", "phonopy, phonon density of states from given force constants (12 atoms): 2 s on 4 vCPUs (Intel Xeon).", "phonopy, phonon dispersion from given force constants (12 atoms): 1 s on 4 vCPUs (Intel Xeon).", "Together these used 61 vCPU-hours."]}}